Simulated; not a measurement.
{"formula": "Rb2Cu2NpTe4", "space_group": "C2/m", "property": "Mössbauer parameters", "of": {"nucleus": "237Np"}, "method": {"name": "r²SCAN+rVV10", "program": "dft", "known_error": "In our tests its isomer shifts missed 6 measured ones by 6 mm/s on average, of a range of 92."}, "notes": ["The parameters are for atoms at rest. They are calculated with harder PAW data than usual. Velocities are for the γ ray of 59.54 keV. The coupling is eQVzz, for the ground level's tabulated quadrupole moment Q of +3886 mb (Stone, IAEA, INDC(NDS)-0833, 2021).", "The isomer shift is against NpAl₂, from the density at the nucleus by a straight line that is fitted to the measured shifts of 6 sites. So few sites, of which only one is in a metal, make the known error itself unsure. The one of Np(VI) was missed by 16 mm/s when it was left out of the fit. We haven't compared this nucleus's calculated couplings with measured ones.", "Spin–orbit coupling is left out, which can move the gradients at and beside Np and Te. In our tests it moved some heavy elements' by next to nothing, and Bi's in Bi₂Se₃ by over half.", "The gradients are those of the magnetic state, whose order, uneven filling of the orbitals or slight distortion can give a site a gradient or an asymmetry that the structure's symmetry forbids.", "The remaining notes are on the crystal's structure and ground state.", "A partly filled 5f shell has several states in r²SCAN, and a calculation can end in one that is up to 0.1 eV per atom above the lowest, with another gap and another ranking of the magnetic orders.", "The ground state's moments on neptunium are the spins alone, without the orbital moments that spin–orbit coupling brings. The real moments on neptunium, and their order, may be quite different, or they may vanish.", "r²SCAN+rVV10 can choose the wrong magnetic order, or give one to a crystal that really has none."], "caution": "The crystal's structure or ground state is in some doubt; see the notes after the results.", "values": {"sites": {"Np": {"isomer_shift_mm_per_s": 9, "quadrupole_coupling_mm_per_s": null}}}, "structure": {"cell": {"a": 15.854, "b": 4.36, "c": 8.569, "beta": 109.13}, "sites": [["Rb", "4i", 0.1356, 0, 0.5588], ["Cu", "4i", 0.3188, 0, 0.0111], ["Np", "2a", 0, 0, 0], ["Te", "4i", 0.2005, 0, 0.1729], ["Te", "4i", 0.4776, 0, 0.2355]], "relaxed_in": "r²SCAN+rVV10", "starting_structure": "a calculated one from the Alexandria database"}, "ground_state": {"method": "r²SCAN+rVV10", "program": "dft", "energy_above_hull_meV_per_atom": 3, "magnetic_order": "antiferromagnetic"}, "notes_on_the_results": {"notes": ["At Np the calculation gives a quadrupole coupling eQVzz of −2.20 mm/s, from Vzz = −1.12 at 87° to its shortest bond (to Te) and η = 0.49, with Vzz in 10²¹ V/m².", "No quadrupole coupling is given as a value, since the f shell may be partly filled, and this calculation can't be relied on for which of its orbitals are filled.", "No hyperfine field is given, since at Np it usually comes mostly from the 5f electrons' orbital moment, which needs spin–orbit coupling.", "The remaining notes are on the crystal's structure and ground state.", "The ground state's band edges weren't searched for again with spin–orbit coupling, so its gap with that may be too wide.", "In r²SCAN+rVV10, a gap as narrow as this crystal's is often half the real one, or less."]}, "run_times": {"this_property": ["r²SCAN+rVV10 single point with electric field gradients (18 atoms, 200 k-points, spin-polarised, 800 eV cutoff): 8.5 min on 32 vCPUs (Intel Xeon)."]}}